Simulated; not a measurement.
{"formula": "WC", "space_group": "P-6m2", "property": "relaxed structure and ground state", "method": {"name": "RPBE", "program": "dft", "in_general": "The crystal is relaxed with density functional theory in a plane-wave PAW code, using RPBE, a GGA functional, with spin. DFT starts from a learned potential's guess (PET-MAD or PET-OMat) where that lies near the starting structure, and from the starting structure too where the guess goes far. A few collinear magnetic orders are tried wherever a moment survives, and the relaxation keeps the starting symmetry unless such an order lowers it. All this is at 0 K, for perfectly ordered crystals, without zero-point energy, spin–orbit coupling, a Hubbard U or long-range dispersion forces."}, "values": {"volume_Å3_per_atom": 10.64, "density_g_per_cm3": 15.28, "formation_energy_eV_per_atom": -0.102, "band_gap_eV": 0.0, "magnetic_order": "none"}, "structure": {"cell": {"a": 2.933, "c": 2.857}, "sites": [["W", "1a", 0, 0, 0], ["C", "1d", "1/3", "2/3", 0.5]], "relaxed_in": "RPBE", "starting_structure": "a measured one from the Crystallography Open Database", "before_relaxation": {"space_group": "P-6m2", "cell": {"a": 2.906, "c": 2.838}, "sites": [["W", "1a", 0, 0, 0], ["C", "1d", "1/3", "2/3", 0.5]]}}, "measured": ["Measured at 300 K: a = 2.906 Å and c = 2.838 Å (Litasov et al., Journal of Applied Physics, 2010; COD 1501516). The relaxed volume is 2.5% larger."], "notes_on_the_results": {"notes": ["Relaxed WC: space group P-6m2, 2 atoms in the primitive cell, 10.64 Å³ per atom, 15.28 g/cm³", "Neighbours: W has 6 C at 2.22 Å and 8 W (2 at 2.86 and 6 at 2.93 Å) [WC₆ trigonal prism]. C has 6 W at 2.22 Å.", "Formation energy: −0.102 eV per atom, from bcc W (space group Im-3m) and graphite (space group P6_3/mmc).", "Magnetism: no moments. No lower state came from starting with parallel spins.", "Band gap (RPBE): none, so it is a metal. Its electrons could fill whole bands, but these overlap the next by at least 1.26 eV. The density of states at the Fermi level, averaged over about 0.1 eV, is 0.15 per eV per atom."]}, "run_times": {"this_calculation": ["RPBE single point, 4 runs (2 atoms): from 2 s (8×8×8 k-mesh, spin-polarised) to 14 s (2,940 k-points, spin-polarised, light settings) on 4 vCPUs (Intel Xeon), summing to 24 s.", "RPBE relaxation, 2 runs (2 atoms): 26 s (5,202 k-points, 5 steps) and 43 s (23×23×23 k-mesh, 4 steps) on 4 vCPUs (Intel Xeon).", "RPBE single point with band energies (2 atoms, 2,366 k-points, bands at 642 k-points): 10 s on 4 vCPUs (Intel Xeon).", "Together these used 6.9 vCPU-minutes."]}}